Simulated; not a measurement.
{"formula": "BaCaSn2O6", "space_group": "Pmn2_1", "property": "orbital make-up of the electronic states", "method": {"name": "r²SCAN, with Löwdin's projections of the states", "program": "our DFT code", "known_error": "In our tests on 61 crystals, our DFT code and VASP agreed within 0.05 eV on a centre and 1 point on a share nine times in ten, but another choice of orbitals often changes a share by 10 to 60% of itself, and typically moves a centre by 0.1 eV, or by 0.3 for an early metal's d and 0.7 for a metal's p."}, "notes": ["Our DFT code projects the states on free atoms' orbitals, made orthogonal by Löwdin's method, and our own script averages over energy, so counts and shares are approximate.", "A shell's centre is the mean energy of the middle 80% of its filled states, over all its element's atoms, and its marks are the means around their 10% and 90% points. Its count includes its share of the bonds, so a formally empty shell has one too.", "What a shell has below the lowest energy that is counted, as in the 2s bands of N, O and F, is left out, so its count can be short.", "Energies are from the valence-band top, and states are counted down to −12 eV, or −17 for Ba 5p and Sn 5s. A shell may have gaps between its marks, so its centre is a mean and needn't be a level. Weight in a distant band can pull a mark far out, and the centre too.", "The shares of the highest filled and the lowest empty state are means over any states that are degenerate with them. Those within 0.3 eV can differ, since a flatter band nearby can outweigh that state.", "The rest of the states lies in shells that aren't named, such as most elements' outer s, or in no orbital, as between the atoms. Most metals' empty p shells aren't projected on, so their neighbours' counts and shares take in part of that weight.", "The empty d shells of Ba and Ca are projected on for the shares, and not for the counts.", "The d shells of Ba and Ca are wide enough to take in part of the neighbours' states, so their weight in the filled states can be too high.", "These states are calculated without spin–orbit coupling, which would split Ba 5p and Sn 5p.", "The remaining notes are on the crystal's structure and ground state.", "The gap of an oxide of Zn, Cd, In or tetravalent Sn in r²SCAN is often half the real one."], "structure": {"cell": {"a": 8.077, "b": 5.786, "c": 5.717}, "sites": [["Ba", "2a", 0, 0.2429, 0], ["Ca", "2a", 0, 0.702, 0.4816], ["Sn", "4b", 0.2489, 0.7552, 0.998], ["O", "2a", 0, 0.2803, 0.5459], ["O", "2a", 0, 0.7591, 0.9039], ["O", "4b", 0.2039, 0.9614, 0.2895], ["O", "4b", 0.2177, 0.4923, 0.2402]], "relaxed_in": "r²SCAN", "starting_structure": "a calculated one from the Open Quantum Materials Database"}, "values": {"filled_shells": {"Ba 5p": {"electrons_per_atom": 5.9, "centre_eV": -9.75, "lower_mark_eV": -10.0, "upper_mark_eV": -7.8}, "Sn 5s": {"electrons_per_atom": 0.6, "centre_eV": -6.4, "lower_mark_eV": -9.0, "upper_mark_eV": -3.8}, "Sn 5p": {"electrons_per_atom": 0.9, "centre_eV": -3.61, "lower_mark_eV": -6.1, "upper_mark_eV": -1.7}, "O 2p": {"electrons_per_atom": 5.2, "centre_eV": -1.62, "lower_mark_eV": -4.7, "upper_mark_eV": -0.3}}, "shares_within_0.3_eV_of_the_valence_band_top_percent": {"O 2p": 94, "Ba 5d": 1, "Ca 3d": 1, "the rest": 3}, "shares_within_0.3_eV_of_the_conduction_band_bottom_percent": {"Sn 5s": 45, "O 2p": 21, "Sn 5p": 1, "the rest": 33}, "shares_of_the_highest_filled_state_percent": {"O 2p": 95, "Ba 5d": 2, "Ca 3d": 1, "the rest": 2}, "shares_of_the_lowest_empty_state_percent": {"Sn 5s": 44, "O 2p": 20, "the rest": 36}}, "ground_state": {"method": "r²SCAN", "program": "our DFT code", "energy_above_hull_meV_per_atom": 46, "magnetic_order": "none"}, "notes_on_the_results": {"notes": ["The highest energy at which Ba 5p holds most of the states is −9.46 eV, and the next band begins 1.10 eV above that."]}, "run_times": {"this_property": ["Our DFT code, r²SCAN single point with density of states, 2 runs (20 atoms, 75 k-points, 700-point k-mesh for the density of states): 52 to 58 s each on 16 vCPUs (AMD EPYC).", "Of these, the runs added for the analysis of the shells (methods run: r²SCAN) used 14 vCPU-minutes.", "Of these, the runs added for the analysis of the band edges (methods run: r²SCAN) used 15 vCPU-minutes.", "A calculation may also rest on runs that weren't added for it."]}}